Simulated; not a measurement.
{"formula": "Y2Rh2Ga", "space_group": "Immm", "property": "electric field gradients and quadrupole couplings", "method": {"name": "r²SCAN", "program": "dft", "known_error": "In our tests on 74 crystals, 83 quadrupole couplings of various elements lay typically 10% from the measured ones, and within 25% four times in five, though small ones can be far off."}, "notes": ["The gradients are for atoms at rest. Vzz is the tensor's principal value of largest size. A coupling is the size of eQVzz/h, for the isotope's tabulated quadrupole moment Q (Stone, IAEA, INDC(NDS)-0833, 2021)."], "caution": "Some of these results are doubtful; see the notes after them.", "values": {"sites": {"Y": {"Vzz_1e21_V_per_m2": -5.19, "asymmetry": 0.61}, "Rh": {"Vzz_1e21_V_per_m2": -14.0, "asymmetry": 0.87}, "Ga": {"Vzz_1e21_V_per_m2": 11.0, "asymmetry": 0.61, "Vzz_axis": "along c", "isotope": "69Ga", "quadrupole_coupling_size_MHz": 45.5, "highest_NQR_line_MHz": 24.1}}}, "structure": {"cell": {"a": 4.128, "b": 5.803, "c": 8.324}, "sites": [["Y", "4i", 0, 0, 0.2992], ["Rh", "4g", 0, 0.2577, 0], ["Ga", "2b", 0, 0.5, 0.5]], "relaxed_in": "r²SCAN", "starting_structure": "a calculated one, made by putting other elements into a structure from the Materials Project or the Crystallography Open Database and relaxing it with the learned potential PET-OMat"}, "ground_state": {"method": "r²SCAN", "program": "dft", "energy_above_hull_meV_per_atom": 0, "magnetic_order": "none"}, "notes_on_the_results": {"notes": ["By Löwdin's projections, Ga's p orbital along the axis of Vzz holds 0.74 electrons, and the two across it 0.83 each on average. These counts move charge from anions to cations, so they compare only between sites with like neighbours, and to about 0.03 electron. In our tests an imbalance of under 0.2 electron followed the gradient poorly.", "At Y and Rh, a coarser mesh of k-points may change the gradient by up to a quarter, or by 0.04 × 10²¹ V/m² where it is small.", "Where the asymmetry is near 1, Vzz's sign and axis say little."]}, "run_times": {"this_property": ["r²SCAN single point with electric field gradients (5 atoms, 4,000 k-points): 14 s on 16 vCPUs (AMD EPYC).", "r²SCAN single point with electric field gradients (5 atoms, 1,944 k-points): 22 s on 4 vCPUs (AMD EPYC).", "r²SCAN single point (5 atoms, 864 k-points): 17 s on 4 vCPUs (AMD EPYC).", "Together these used 6.3 vCPU-minutes."]}}